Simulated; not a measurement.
{"formula": "Ca2LuBiO6", "space_group": "P2_1/c", "property": "spin–orbit splittings at the band edges", "method": {"name": "r²SCAN with spin–orbit coupling", "program": "dft", "known_error": "In our tests on 11 semiconductors with no atom heavier than tellurium, r²SCAN's split-off energies were typically 5% under the measured ones (in Carrier and Wei, arXiv:cond-mat/0403409), while its gaps are usually too narrow, and its spin splittings have had only one test against measurement (Sakano et al., arXiv:1205.3005)."}, "notes": ["The bands, and so the gap, were made self-consistent with spin–orbit coupling, with no atom moved.", "The crystal has an inversion, which with time reversal keeps every level twofold, so no band's spins are split.", "r²SCAN puts lutetium's filled 4f level too high, so it may form the valence top here or mix into it, where a real crystal's doesn't.", "Coordinates of k are in the reciprocal axes of the conventional cell.", "The remaining notes are on the crystal's structure and ground state.", "The gap in r²SCAN is typically 20 to 30% too narrow, by our tests.", "With spin–orbit coupling a gap in r²SCAN is usually too narrow, so it needn't be nearer the real one than the gap without."], "structure": {"cell": {"a": 5.646, "b": 5.868, "c": 9.903, "beta": 124.72}, "sites": [["Ca", "4e", 0.2654, 0.0557, 0.7494], ["Lu", "2a", 0, 0, 0], ["Bi", "2d", 0.5, 0, 0.5], ["O", "4e", 0.138, 0.052, 0.2565], ["O", "4e", 0.2605, 0.6926, 0.0607], ["O", "4e", 0.3774, 0.2031, 0.0645]], "relaxed_in": "r²SCAN", "starting_structure": "a calculated one from the Open Quantum Materials Database"}, "values": {"r²SCAN_gap_without_the_coupling_eV": 2.54, "r²SCAN_gap_with_the_coupling_eV": 2.42, "valence_top_at": "zone-boundary point k = (0.5, 0, 0)", "conduction_bottom_at": "Γ", "valence_spin_splitting_meV": 0, "valence_spin_splitting_coefficient_α_eV_Å": 0, "conduction_spin_splitting_meV": 0, "conduction_spin_splitting_coefficient_α_eV_Å": 0}, "ground_state": {"method": "r²SCAN", "program": "dft", "energy_above_hull_meV_per_atom": 0, "magnetic_order": "none"}, "notes_on_the_results": {"notes": ["Without the coupling, neither edge is a threefold level that lies clear of the other bands, so no split-off energy is given."]}, "run_times": {"this_property": ["r²SCAN+SOC single point with band energies (20 atoms, 36 k-points, with a search for the band edges over many further k-points): 20 s on 16 vCPUs (Intel Xeon)."]}}